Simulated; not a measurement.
{"formula": "NiPt5Te12", "space_group": "C2/m", "property": "band gap", "method": {"name": "HSE06, without phonons or spin–orbit coupling", "program": "dft", "known_error": "In our tests HSE06 left no gap in two magnets that are measured to have one of about 1 eV or more."}, "notes": ["The calculation keeps the crystal's symmetry, so it could miss a gap that needs orbitals or charges to order, or atoms to pair."], "caution": "The crystal's structure or ground state is in some doubt; see the notes after the results.", "values": {"band_gap_eV": 0.0, "sizes_of_the_largest_moments_within_atomic_spheres_μB": {"Ni": 1.01}}, "structure": {"cell": {"a": 6.877, "b": 11.907, "c": 11.574, "beta": 101.43}, "sites": [["Ni", "2a", 0, 0, 0], ["Pt", "2d", 0, 0.5, 0.5], ["Pt", "4g", 0, 0.3333, 0], ["Pt", "4h", 0, 0.1668, 0.5], ["Te", "4i", 0.1266, 0, 0.3782], ["Te", "4i", 0.2836, 0, 0.8806], ["Te", "8j", 0.1253, 0.3331, 0.3763], ["Te", "8j", 0.2016, 0.1619, 0.1195]], "relaxed_in": "r²SCAN+rVV10", "starting_structure": "a calculated one from the Alexandria database"}, "ground_state": {"method": "r²SCAN+rVV10", "program": "dft", "energy_above_hull_meV_per_atom": 15, "band_gap_eV": 0.0, "band_gap_with_spin_orbit_eV": 0.0, "magnetic_order": "antiferromagnetic", "kind_of_order_is_decided_in_this_method": false}, "notes_on_the_results": {"notes": ["The remaining notes are on the crystal's structure and ground state.", "The magnetic order is undecided, since the lowest states are too close to rank with confidence. DFT often gives a metal weak moments that the real one lacks, so this one's may not be real."]}, "run_times": {"this_property": ["HSE06 single point with band energies, 2 runs (36 atoms, 9 k-points, bands at 3 k-points, spin-polarised): 2.4 to 3.0 min each on 32 vCPUs (Intel Xeon).", "PBEsol+U single point, 6 runs (36 atoms, 9 k-points, spin-polarised): 40 to 78 s each on 4 vCPUs (Intel Xeon), summing to 6.0 min.", "PBEsol+U search for the lowest filling of the orbitals (36 atoms, 9 k-points, spin-polarised, light settings): 4.8 min on 4 vCPUs (Intel Xeon).", "Together these used 3.6 vCPU-hours."]}}